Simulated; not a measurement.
{"formula": "LiCeIn2Br6", "space_group": "P2_1/c", "property": "relaxed structure and formation energy", "method": {"name": "r²SCAN+U (U = 1 eV on Ce)", "program": "dft", "known_error": "On oxides and halides of Ce and uranium in our tests, it missed measured formation enthalpies by 0.04 eV per atom on average."}, "notes": ["A learned potential took the relaxation's first steps, and DFT finished it. No distortion of lower symmetry was looked for, except any that an order of spins or orbitals brings, so the crystal may be unstable against one.", "The hull is built from a list of measured and predicted phases of these elements, in the same method. Most of those were relaxed by a learned potential and then loosely by DFT, which in a few left the potential's cell as it was.", "The energies of the metals with a U, and of O₂, F₂ and Cl₂, each have a shift that is fitted to measured formation enthalpies.", "A label such as Br1 counts that element's sites, in the structure's order.", "Our list of phases has no other structure of this formula, so none was compared.", "The electrons with a U may settle in several states, and this is the lowest that a search found in this cell. The moment on Ce is the spin alone, without the orbital moment, which opposes the spin and is usually larger.", "In our tests on UO₂, CeO₂ and CeF₃, the gap in r²SCAN+U was about 1 to 3 eV too narrow (against the measured gaps in Chen and Kaltsoyannis, J. Phys. Chem. C 126, 11426, 2022; Lukens et al., Chemical Science, 2023; and Itoh et al., Journal of Luminescence, 2009).", "r²SCAN+U can choose the wrong magnetic order, or give one to a crystal that really has none."], "caution": "Some of these results are doubtful; see the notes after them.", "structure": {"cell": {"a": 7.545, "b": 7.948, "c": 13.177, "beta": 124.28}, "sites": [["Li", "2a", 0, 0, 0], ["Ce", "2d", 0.5, 0, 0.5], ["In", "4e", 0.2193, 0.0797, 0.7418], ["Br", "4e", 0.1365, 0.1984, 0.4543], ["Br", "4e", 0.2535, 0.6922, 0.45], ["Br", "4e", 0.3428, 0.0188, 0.2413]], "relaxed_in": "r²SCAN+U (U = 1 eV on Ce)", "before_relaxation": {"source": "a calculated one from the Alexandria database", "space_group": "P2_1/c", "cell": {"a": 7.628, "b": 8.007, "c": 13.249, "beta": 124.3}, "sites": [["Li", "2a", 0, 0, 0], ["Ce", "2d", 0.5, 0, 0.5], ["In", "4e", 0.2169, 0.0795, 0.7412], ["Br", "4e", 0.1412, 0.201, 0.4529], ["Br", "4e", 0.2491, 0.6969, 0.4485], ["Br", "4e", 0.3442, 0.0211, 0.2422]]}}, "values": {"formation_energy_eV_per_atom": -1.529, "energy_above_hull_meV_per_atom": 35, "band_gap_eV": 2.11, "gap_is_direct": true, "least_direct_gap_eV": 2.11, "density_g_per_cm3": 4.35, "volume_Å3_per_atom": 32.65, "magnetic_order": "ferromagnetic", "kind_of_order_is_decided_in_this_method": false, "net_moment_μB_per_formula_unit": 1.0, "dimensions_of_bonding": 3, "is_polar": false, "nearest_neighbours_Å": {"Li–Br": 2.75, "Ce–Br": 2.91, "In–Br": 3.28}, "neighbours": {"Li": "6 Br (2 at 2.75 and 4 at 2.80 Å) [LiBr₆ octahedron]", "Ce": "6 Br (2 at 2.91 and 4 at 2.92 Å) [CeBr₆ octahedron]", "In": "8 Br at 3.28 to 3.86 Å [1 more Br at 4.44 Å]", "Br1": "1 Li at 2.80 Å, 1 Ce at 2.92 Å and 3 In (1 at 3.31, 1 at 3.60 and 1 at 3.65 Å)", "Br2": "1 Li at 2.80 Å, 1 Ce at 2.92 Å and 3 In (1 at 3.39, 1 at 3.50 and 1 at 3.86 Å)", "Br3": "1 Li at 2.75 Å, 1 Ce at 2.91 Å and 2 In at 3.28 and 3.33 Å"}, "lowest_mixture_of_other_formulas": [{"formula": "CeIn2Br5", "space_group": "Pnma", "share_of_atoms": 0.8, "formation_energy_eV_per_atom": -1.519, "structure_is_from": "Alexandria"}, {"formula": "LiBr", "space_group": "P6_3mc", "share_of_atoms": 0.2, "formation_energy_eV_per_atom": -1.743, "structure_is_from": "the Materials Project"}], "energy_above_that_mixture_meV_per_atom": 35}, "notes_on_the_results": {"notes": ["Through its 6 Br, Li shares faces with 2 In, edges with 4 In, and corners with 6 Ce and 2 In. Through its 6 Br, Ce shares faces with 2 In, edges with 4 In, and corners with 6 Li and 2 In. Through its 8 Br, In shares faces with 1 Li and 1 Ce, edges with 2 Li, 2 Ce and 4 In, and corners with 1 Li, 1 Ce and 6 In.", "The formation energy is relative to bcc Li, Ce's fitted energy, tetragonal In and solid Br₂.", "The LiBr in the mixture lies 7 meV per atom below its usual form, which is in space group Fm-3m (COD 9008664).", "The magnetic order is undecided, since the lowest states are too close to rank with confidence. The spins lie 7.5 Å or more apart and hardly couple, so they would be paramagnetic at all but the lowest temperatures.", "Occupations of the f shells' natural orbitals, out of 1 for each spin, with U = 1 eV on Ce: Ce, majority 1.00, 0.03 × 3, 0.01 × 3 and minority 0.02 × 3, 0.01 × 3, 0.00.", "The band gap is direct, at the zone-boundary point k = (0.5, 0, 0). Both edges of the gap belong to the majority spin. The valence bands are as high at Γ, to within 0.01 eV. Here k is in the reciprocal axes of the conventional cell."]}, "run_times": {"relaxation_and_ground_state": ["The learned potential PET-MAD, first guess at the structure, which DFT may not use (20 atoms): 15 s on 4 vCPUs (AMD EPYC).", "r²SCAN+U single point, 6 runs (20 atoms): from 44 s (18 k-points, light settings) to 3.4 min (18 k-points, spin-polarised) on 4 vCPUs (Intel Xeon), summing to 9.9 min.", "r²SCAN+U single point, 8 runs (spin-polarised, light settings): from 17 s (20 atoms, 24 k-points) to 89 s (40 atoms, 12 k-points) on 16 vCPUs (Intel Xeon), summing to 5.4 min.", "r²SCAN+U search for the lowest filling of the orbitals, 2 runs (20 atoms, 4 k-points, spin-polarised, light settings): 67 to 83 s each on 4 vCPUs (Intel Xeon).", "r²SCAN+U relaxation, 3 runs (20 atoms, spin-polarised): from 3.0 min (18 k-points, 9 steps) to 8.8 min (75 k-points, 2 steps) on 16 vCPUs (Intel Xeon), summing to 17 min.", "r²SCAN+U single point with band energies, 2 runs (20 atoms, 75 k-points, spin-polarised): 82 s (bands at 38 k-points) and 2.4 min (bands at 70 k-points) on 16 vCPUs (Intel Xeon).", "Together these used 7.8 vCPU-hours."]}}